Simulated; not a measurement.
{"formula": "Ti5Si3C", "space_group": "P6_3/mcm", "property": "surface energy and work function", "of": {"face": "(1 0 -1 0)", "termination": "Si, with Ti at 0.47 Å beneath it as cut"}, "method": {"name": "r²SCAN on a slab", "program": "dft", "known_error": "In our r²SCAN tests, work functions were 0.2 eV too low on average and up to 0.7 (37 faces of 16 crystals), and five elements' mean surface energies within 21% of measurement; compounds' are untested."}, "notes": ["The surface stress is rough: in our test on one face of a metal, it went from 0.8 to 1.9 N/m with the mesh and the thickness.", "The cut breaks 31.2 Ti–Si (2.60 to 2.70 Å) and 20.8 Ti–Ti (3.21 Å) bonds per nm², for the two new faces together.", "The slab is bare and stoichiometric. A learned potential (PET-OMat) chose its cut and starting positions, from which r²SCAN relaxed it. A reconstruction may have been missed, and no other thickness was tried."], "values": {"surface_energy_J_per_m2": 2.14, "work_function_eV": 4.57, "tensile_surface_stress_averaged_over_directions_N_per_m": 2.8, "outer_atoms_move_out_from_slab_middle_A": {"Si": -0.04}}, "structure": {"cell": {"a": 7.448, "c": 5.16}, "sites": [["Ti", "4d", "1/3", "2/3", 0], ["Ti", "6g", 0.2312, 0, 0.25], ["Si", "6g", 0.5932, 0, 0.25], ["C", "2b", 0, 0, 0]], "relaxed_in": "r²SCAN", "starting_structure": "a calculated one from the Materials Project", "slab": {"atoms": 36, "thickness_A": 12.9, "surface_cell": {"a": 5.16, "b": 7.45, "gamma": 90.0}}}, "ground_state": {"method": "r²SCAN", "program": "dft", "energy_above_hull_meV_per_atom": 0, "magnetic_order": "none"}, "run_times": {"this_property": ["The learned potential PET-OMat, first guess at the structure, which DFT may not use (18 atoms): 7 s on 4 vCPUs (AMD EPYC).", "The learned potential PET-OMat, screening and relaxations of candidate slabs, 4 runs (at most 112 atoms): from 47 s (1 face) to 4.4 min (12 faces) on 16 vCPUs, summing to 7.4 min.", "r²SCAN relaxation in a fixed cell (36 atoms, 35 k-points, cell with vacuum, 4 steps): 17 s on 16 vCPUs (Intel Xeon Platinum 8488C).", "r²SCAN single point, 4 runs: from 2.1 min (36 atoms, 88 k-points, cell with vacuum) to 10 min (36 atoms, 408 k-points) on 4 vCPUs (Intel Xeon), summing to 16 min.", "r²SCAN relaxation in a fixed cell, 3 runs (cell with vacuum): from 23 s (36 atoms, 25 k-points, 5 steps) to 2.0 min (108 atoms, 12 k-points, 6 steps) on 16 vCPUs, summing to 3.6 min.", "r²SCAN single point, 2 runs: 11 s (18 atoms, 832 k-points) and 21 s (36 atoms, 64 k-points, cell with vacuum) on 16 vCPUs (Intel Xeon).", "r²SCAN single point, 2 runs (cell with vacuum): 5 s (72 atoms, 40 k-points) and 8 s (108 atoms, 24 k-points) on one H100 GPU.", "Together these used 4.3 vCPU-hours and 12 s of an H100.", "These runs were for 4 cuts of its faces together."]}}